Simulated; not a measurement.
{"material": "amorphous SiO₂/largely crystalline HfO₂ with an oxide layer of 75% Y and 25% Rb", "family": "dipole layers between amorphous silica and largely crystalline hafnia", "design": {"dopant": "Y", "codopant": "Rb", "share": 25}, "added_cations_1e14_per_cm2": {"Rb": 1.81, "Y": 5.44}, "method": "Learned potentials made this structure. NEP89 quenched the two films, and PET-MAD relaxed them, and then, with every mass set to 25 u, melted the middle of the stack at 5000 K, held it at 3200 K for 4.5 ps, cooled it to 1400 K in 9 ps and then to 100 K, and relaxed it. r²SCAN at 500 eV (PAW, Γ point, dipole correction) then relaxed it for up to 12 steps, towards 0.12 eV/Å. Atoms tagged 0 stayed where the potentials put them, and those tagged 2 moved as one body. The undoped stacks' and crystalline oxides' values were calculated beforehand in the DFT code, with the same PAW files. A threshold shift is the vacuum step of a blank, which is the same stack with a layer of HfO₂, less this stack's.", "check_against_measurements": "This method missed its check: for six elements, differences between mean shifts were 0.32 V off, where 0.25 was allowed and predicting no change gives 0.44. That supports a large change's direction, and not its size. The other quantities are unchecked. No measured shift was compared for Rb. Measured with Y alone, in other stacks: −0.14 V for 0.1 nm of its oxide, and −0.22 V for 0.7 nm (Zheng et al., IEEE Transactions on Electron Devices, 2022).", "limits": "There is no silicon channel, gate metal or fixed charge, and the layer was put at the interface by hand. The potentials have no explicit long-range electrostatics. PET-MAD's energies favour large dipoles more than r²SCAN's do, so it probably exaggerates differences between layers. The slab's free faces can set its gap. The melt's height is fixed by an assumed volume for each oxide, which the added thickness mostly repeats.", "note": "This is one small glass. Its step scatters from glass to glass by 0.6 to 1.2 V, depending on the layer, so only the mean of many is a prediction. A state's shares are as the DFT code divides it among the atoms, and another division would give other shares.", "zero_of_the_shifts": "The blank only adds HfO₂ to HfO₂, which should shift nothing, yet its vacuum step lies 0.26 ± 0.05 V from that of the stack with no layer, for an unknown cause. So the zero of these shifts is unsure by about that much, and those from the blank were mostly more negative than the measured ones.", "threshold_shift_of_all_cells_V": {"mean": -1.014, "standard_error": 0.09, "cells": 125, "mean_from_the_stack_with_no_layer": -0.749}, "r2SCAN": {"vacuum_step_hafnia_less_silica_eV": -2.211, "slab_gap_eV": 3.4, "highest_filled_state_shares": {"Si": 0.04, "O": 0.95, "Hf": 0.0, "Y": 0.01, "Rb": 0.0}, "lowest_empty_state_shares": {"Si": 0.0, "O": 0.41, "Hf": 0.57, "Y": 0.01, "Rb": 0.0}, "threshold_shift_V": 0.606, "largest_force_left_eV_per_angstrom": 0.099, "dopants": {"Rb": {"effective_coordination_number": 7.37, "oxygen_bond_angstrom": 3.168, "share_of_its_oxygens_on_Si": 0.82, "share_of_its_oxygens_on_Hf": 0.35}, "Y": {"effective_coordination_number": 5.22, "oxygen_bond_angstrom": 2.275, "share_of_its_oxygens_on_Si": 0.39, "share_of_its_oxygens_on_Hf": 0.74}}, "Si_O_Si_bridges": 41, "oxygens_on_one_Si": 14, "O_O_bonds": 0}, "structure_from_the_learned_potentials": {"cell_angstrom": [10.5, 10.5, 30.0], "elements": "Si Si O O Si O O Si O Si Si Si O O O O Si Si O O O O Si O O O O O Si O Si O O O O O Si O Si O Si O O O O O O O O O Si O Si Si Si Si O Si O O O O O Si Si O O O O O O Si O Hf O Hf O O O O O O O O O Hf O Hf Hf O O O O O O Hf Hf O Hf Hf O O O O O O Hf Hf O Hf Hf Hf O O Hf O Hf O O Hf O Hf O O Hf Hf O Hf O O O O O O Hf O O O O Hf O Hf O O Y O Y Y O Y Rb O O O O O Y O Y Rb O O", "tags": "011000010001101000101101010110100101011010111000000101110001111011010101222121111121211212211212111121122221112122212222222212112221112211221111111111111111111111", "positions_angstrom": [[4.136, 7.156, 6.651], [7.724, 0.784, 16.035], [7.838, 2.522, 11.507], [8.192, 3.64, 8.97], [0.783, 10.255, 6.303], [3.46, 0.611, 9.335], [5.888, 6.121, 8.87], [4.27, 7.617, 12.227], [10.328, 5.417, 8.248], [1.398, 2.364, 6.797], [1.23, 7.497, 6.222], [3.688, 0.365, 13.48], [8.222, 9.708, 11.213], [1.045, 3.868, 6.373], [2.924, 2.724, 10.65], [9.166, 0.664, 9.168], [3.33, 0.616, 7.728], [4.938, 7.411, 9.267], [5.358, 8.764, 12.467], [4.761, 0.127, 7.189], [6.356, 4.408, 13.775], [3.048, 1.147, 14.776], [5.347, 4.935, 7.848], [3.779, 9.426, 14.245], [4.253, 4.158, 8.757], [8.018, 4.838, 15.984], [7.31, 9.97, 7.404], [1.333, 6.666, 10.229], [9.144, 8.427, 11.066], [4.71, 5.647, 6.532], [8.684, 3.457, 10.521], [0.608, 2.029, 8.178], [0.932, 1.259, 5.668], [1.087, 0.694, 10.392], [3.703, 7.352, 8.21], [4.774, 4.333, 11.533], [5.804, 9.42, 7.472], [5.457, 2.126, 10.205], [9.36, 5.862, 12.307], [8.168, 1.87, 7.023], [10.49, 1.52, 9.555], [9.794, 10.191, 6.9], [7.036, 2.295, 16.121], [3.931, 3.925, 14.15], [2.615, 7.771, 12.395], [0.265, 6.257, 5.779], [1.03, 7.616, 7.852], [5.348, 8.243, 6.404], [2.071, 10.156, 7.322], [5.714, 8.797, 8.976], [7.937, 3.423, 7.396], [10.162, 2.763, 10.495], [8.584, 0.428, 7.646], [2.637, 1.129, 10.625], [4.42, 3.346, 10.242], [1.223, 7.372, 11.688], [6.418, 3.913, 7.219], [10.377, 4.962, 6.686], [2.784, 7.264, 5.794], [4.36, 7.155, 10.702], [0.211, 8.659, 11.65], [9.029, 4.955, 11.032], [4.624, 6.358, 13.228], [0.256, 6.779, 9.017], [4.84, 4.729, 13.113], [8.567, 7.253, 12.072], [2.973, 2.084, 7.098], [9.486, 7.661, 9.618], [0.846, 8.879, 5.452], [0.444, 6.222, 12.578], [8.918, 4.305, 6.441], [7.555, 5.245, 14.478], [3.52, 0.366, 24.484], [10.14, 7.364, 23.02], [6.006, 2.114, 22.72], [9.114, 5.633, 20.347], [6.004, 5.613, 22.728], [4.629, 7.148, 20.93], [7.215, 0.445, 20.281], [9.094, 2.376, 18.954], [4.752, 4.151, 20.902], [7.404, 6.855, 20.465], [0.755, 9.112, 22.728], [6.132, 2.426, 19.214], [0.753, 5.615, 22.734], [10.093, 9.74, 17.015], [2.329, 3.622, 20.114], [2.227, 2.115, 24.112], [8.124, 6.784, 16.856], [8.769, 3.863, 24.489], [8.73, 2.119, 22.525], [9.066, 5.587, 18.353], [9.55, 7.919, 16.256], [3.482, 2.121, 22.528], [10.004, 0.288, 20.922], [10.14, 3.864, 23.017], [5.741, 0.476, 18.518], [4.146, 7.89, 16.079], [3.992, 2.33, 20.258], [7.932, 2.215, 20.519], [6.005, 9.113, 22.725], [1.297, 9.495, 16.044], [10.049, 3.888, 20.922], [3.481, 9.112, 22.532], [3.518, 3.864, 24.487], [8.727, 5.613, 22.532], [2.226, 5.613, 24.117], [3.692, 9.155, 20.328], [7.215, 6.79, 14.789], [0.575, 9.195, 20.078], [2.226, 9.112, 24.116], [3.22, 9.788, 16.239], [8.769, 0.366, 24.479], [8.767, 7.364, 24.49], [7.475, 9.112, 24.113], [10.014, 7.417, 20.928], [10.143, 0.364, 23.012], [6.328, 3.863, 24.538], [3.477, 5.613, 22.53], [7.477, 2.115, 24.109], [3.517, 7.363, 24.485], [4.893, 0.364, 23.014], [6.33, 0.366, 24.538], [1.077, 3.862, 24.544], [2.898, 5.722, 20.486], [7.475, 5.612, 24.115], [3.988, 5.936, 18.872], [5.934, 5.62, 20.043], [1.08, 0.365, 24.538], [1.077, 7.366, 24.548], [6.327, 7.364, 24.541], [6.654, 8.117, 16.936], [4.685, 0.439, 20.874], [2.145, 10.432, 20.498], [4.889, 3.864, 23.013], [8.729, 9.11, 22.53], [0.656, 0.128, 18.492], [3.415, 8.979, 18.261], [0.755, 2.116, 22.725], [4.89, 7.362, 23.014], [5.129, 1.112, 13.21], [4.952, 7.566, 17.833], [7.466, 4.266, 20.267], [4.97, 0.322, 16.581], [7.905, 8.959, 20.362], [2.921, 0.382, 12.048], [5.008, 2.246, 15.097], [6.598, 0.789, 11.459], [3.805, 1.498, 18.558], [0.656, 1.923, 19.809], [10.378, 0.648, 13.227], [9.468, 8.792, 18.818], [7.139, 10.452, 14.779], [7.496, 0.174, 17.539], [8.91, 5.073, 13.626], [9.352, 0.761, 15.911], [5.959, 8.636, 14.68], [6.361, 5.766, 18.08], [7.673, 3.702, 17.817], [1.771, 6.449, 15.106], [2.084, 7.61, 20.304], [5.663, 8.999, 19.28]]}, "structure_after_r2SCAN": {"cell_angstrom": [10.5, 10.5, 30.0], "elements": "Si Si O O Si O O Si O Si Si Si O O O O Si Si O O O O Si O O O O O Si O Si O O O O O Si O Si O Si O O O O O O O O O Si O Si Si Si Si O Si O O O O O Si Si O O O O O O Si O Hf O Hf O O O O O O O O O Hf O Hf Hf O O O O O O Hf Hf O Hf Hf O O O O O O Hf Hf O Hf Hf Hf O O Hf O Hf O O Hf O Hf O O Hf Hf O Hf O O O O O O Hf O O O O Hf O Hf O O Y O Y Y O Y Rb O O O O O Y O Y Rb O O", "tags": "011000010001101000101101010110100101011010111000000101110001111011010101222121111121211212211212111121122221112122212222222212112221112211221111111111111111111111", "positions_angstrom": [[4.136, 7.156, 6.651], [7.546, 1.008, 16.035], [7.828, 2.532, 11.508], [8.192, 3.64, 8.97], [0.783, 10.255, 6.303], [3.46, 0.611, 9.335], [5.888, 6.121, 8.87], [4.206, 7.754, 12.191], [10.328, 5.417, 8.248], [1.398, 2.364, 6.797], [1.23, 7.497, 6.222], [3.606, 0.521, 13.452], [8.163, 9.732, 11.178], [1.045, 3.868, 6.373], [2.861, 2.769, 10.602], [9.166, 0.664, 9.168], [3.33, 0.616, 7.728], [4.938, 7.411, 9.267], [5.261, 8.936, 12.43], [4.761, 0.127, 7.189], [6.266, 4.578, 13.746], [2.903, 1.311, 14.714], [5.347, 4.935, 7.848], [3.686, 9.594, 14.232], [4.253, 4.158, 8.757], [7.894, 5.042, 15.967], [7.31, 9.97, 7.404], [1.316, 6.682, 10.24], [9.096, 8.458, 11.018], [4.71, 5.647, 6.532], [8.68, 3.459, 10.52], [0.608, 2.029, 8.178], [0.932, 1.259, 5.668], [1.074, 0.686, 10.363], [3.703, 7.352, 8.21], [4.661, 4.436, 11.532], [5.804, 9.42, 7.472], [5.403, 2.188, 10.282], [9.32, 5.909, 12.288], [8.168, 1.87, 7.023], [10.479, 1.525, 9.546], [9.794, 10.191, 6.9], [6.86, 2.516, 16.113], [3.822, 4.131, 14.146], [2.557, 7.884, 12.353], [0.265, 6.257, 5.779], [1.03, 7.616, 7.852], [5.348, 8.243, 6.404], [2.071, 10.156, 7.322], [5.714, 8.797, 8.976], [7.937, 3.423, 7.396], [10.154, 2.759, 10.498], [8.584, 0.428, 7.646], [2.608, 1.17, 10.584], [4.363, 3.404, 10.259], [1.169, 7.433, 11.672], [6.418, 3.913, 7.219], [10.377, 4.962, 6.686], [2.784, 7.264, 5.794], [4.353, 7.21, 10.704], [0.148, 8.705, 11.62], [9.036, 4.951, 11.044], [4.569, 6.521, 13.215], [0.256, 6.779, 9.017], [4.752, 4.891, 13.091], [8.51, 7.277, 12.009], [2.973, 2.084, 7.098], [9.476, 7.671, 9.589], [0.846, 8.879, 5.452], [0.396, 6.292, 12.581], [8.918, 4.305, 6.441], [7.463, 5.421, 14.444], [3.306, 0.692, 24.437], [9.926, 7.689, 22.973], [5.792, 2.44, 22.673], [8.92, 5.943, 20.302], [5.79, 5.939, 22.68], [4.439, 7.46, 20.886], [7.006, 0.758, 20.274], [8.887, 2.663, 18.929], [4.534, 4.5, 20.861], [7.224, 7.171, 20.395], [0.541, 9.438, 22.681], [5.924, 2.732, 19.213], [0.538, 5.94, 22.686], [9.939, 9.972, 16.958], [2.144, 3.943, 20.053], [2.013, 2.44, 24.065], [7.981, 7.018, 16.797], [8.554, 4.188, 24.442], [8.515, 2.445, 22.477], [8.897, 5.853, 18.321], [9.414, 8.14, 16.214], [3.268, 2.447, 22.481], [9.809, 0.598, 20.871], [9.926, 4.189, 22.97], [5.541, 0.769, 18.501], [3.989, 8.104, 16.073], [3.825, 2.655, 20.187], [7.727, 2.524, 20.494], [5.791, 9.438, 22.678], [1.145, 9.732, 16.004], [9.859, 4.207, 20.879], [3.266, 9.437, 22.484], [3.304, 4.189, 24.439], [8.512, 5.938, 22.485], [2.012, 5.938, 24.07], [3.5, 9.445, 20.273], [7.128, 6.977, 14.733], [0.386, 9.483, 20.036], [2.012, 9.438, 24.068], [3.069, 10.018, 16.188], [8.555, 0.692, 24.432], [8.553, 7.689, 24.443], [7.261, 9.438, 24.066], [9.811, 7.732, 20.885], [9.929, 0.69, 22.964], [6.113, 4.188, 24.491], [3.263, 5.938, 22.483], [7.263, 2.44, 24.062], [3.303, 7.688, 24.438], [4.679, 0.69, 22.967], [6.116, 0.691, 24.491], [0.863, 4.188, 24.497], [2.719, 6.008, 20.431], [7.261, 5.938, 24.068], [3.82, 6.243, 18.829], [5.754, 5.93, 20.006], [0.866, 0.69, 24.491], [0.863, 7.691, 24.501], [6.113, 7.69, 24.494], [6.52, 8.356, 16.885], [4.473, 0.751, 20.808], [1.946, 10.713, 20.448], [4.675, 4.189, 22.966], [8.515, 9.435, 22.483], [0.465, 0.411, 18.442], [3.254, 9.279, 18.218], [0.541, 2.441, 22.678], [4.676, 7.687, 22.967], [5.031, 1.286, 13.221], [4.818, 7.843, 17.802], [7.274, 4.577, 20.24], [4.778, 0.588, 16.582], [7.724, 9.278, 20.28], [2.88, 0.456, 12.017], [4.845, 2.45, 15.087], [6.542, 0.831, 11.492], [3.601, 1.838, 18.499], [0.469, 2.206, 19.739], [10.311, 0.777, 13.183], [9.302, 9.055, 18.756], [6.966, 10.638, 14.804], [7.303, 0.428, 17.552], [8.831, 5.183, 13.631], [9.173, 0.99, 15.888], [5.824, 8.802, 14.654], [6.192, 6.023, 18.038], [7.471, 3.967, 17.791], [1.654, 6.652, 15.113], [1.896, 7.899, 20.254], [5.492, 9.299, 19.243]]}, "run_times": ["melt and quench of 2 cells with the learned potential PET-MAD, 64 runs (162 atoms): 2,376 to 4,956 s each on 4 vCPUs (AMD EPYC, Intel Xeon).", "r²SCAN relaxation, 126 runs (162 atoms): 130 to 880 s each on 16 vCPUs (AMD EPYC, Intel Xeon).", "HSE06 single point, 4 runs (162 atoms): 788 to 1,684 s each on 16 vCPUs (Intel Xeon)."]}